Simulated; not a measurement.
{"formula": "Yb2YSbO6", "space_group": "P2_1/c", "property": "Bader charges", "method": {"name": "r²SCAN, with Bader's analysis of the density", "program": "our DFT code", "known_error": "In our tests on over 100 crystals, our DFT code's and VASP's mean charges of an element differed by 0.01 e in the median, and by about 0.3 e at most, in perchlorates, where our DFT code's match a calculation with all the electrons."}, "notes": ["A Bader charge is not an oxidation state: in a salt it's usually smaller, and in an alloy it also counts how the atoms share the space.", "Our own script averages the atoms' charges, and gives any maximum of the density on a bond between two like atoms of a non-metal or metalloid to those atoms.", "Electrons between the atoms, as in an electride, count as an atom's unless the density has a maximum there.", "The values leave out spin–orbit coupling.", "The remaining notes are on the crystal's structure and ground state.", "r²SCAN binds trivalent Yb too weakly, by about 0.6 eV for each Yb atom beyond its usual error, and divalent YbCl₂ by 0.4, in our tests against measurement."], "caution": "The crystal's structure or ground state is in some doubt; see the notes after the results.", "values": {"mean_charges_e": {"Yb": 1.69, "Y": 2.17, "Sb": 2.9, "O": -1.41}, "mean_basin_volumes_Å3": {"Yb": 14.4, "Y": 12.3, "Sb": 9.4, "O": 13.7}}, "structure": {"cell": {"a": 5.61, "b": 5.835, "c": 9.855, "beta": 124.66}, "sites": [["Yb", "4e", 0.2668, 0.0549, 0.7492], ["Y", "2a", 0, 0, 0], ["Sb", "2d", 0.5, 0, 0.5], ["O", "4e", 0.1451, 0.0514, 0.2662], ["O", "4e", 0.2706, 0.6853, 0.06], ["O", "4e", 0.3894, 0.213, 0.0683]], "relaxed_in": "r²SCAN", "starting_structure": "a guess, made by putting other elements into another crystal's structure, and relaxing or resizing it with learned potentials"}, "ground_state": {"method": "r²SCAN", "program": "our DFT code", "energy_above_hull_meV_per_atom": 202, "magnetic_order": "none"}, "notes_on_the_results": {"notes": ["The remaining notes are on the crystal's structure and ground state.", "r²SCAN puts ytterbium's filled 4f states too high, which often closes a gap. In that functional the crystal's electrons nearly fill whole bands, so the real one may well be a semiconductor.", "Spin–orbit coupling takes the ground state's density of states at the Fermi level from 0.23 to 0.80 per eV per atom. So large a change may come from a sharp peak, and is then unreliable."]}, "run_times": {"this_property": ["Our DFT code, r²SCAN single point with Bader charges (20 atoms, 350 k-points): 53 s on 16 vCPUs (Intel Xeon)."]}}